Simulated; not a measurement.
{"formula": "Cr5B2As", "space_group": "I4/mcm", "property": "Bader charges", "method": {"name": "r²SCAN, with Bader's analysis of the density", "program": "our DFT code", "known_error": "In our tests on over 100 crystals, our DFT code's and VASP's mean charges of an element differed by 0.01 e in the median, and by about 0.3 e at most, in perchlorates, where our DFT code's match a calculation with all the electrons."}, "notes": ["A Bader charge is not an oxidation state: in a salt it's usually smaller, and in an alloy it also counts how the atoms share the space.", "Our own script averages the atoms' charges, and gives any maximum of the density on a bond between two like atoms of a non-metal or metalloid to those atoms.", "Electrons between the atoms, as in an electride, count as an atom's unless the density has a maximum there.", "The remaining notes are on the crystal's structure and ground state.", "r²SCAN puts the magnetic metals Cr, Fe and Co too low in energy beside many of their compounds, so one that has been made can seem unstable, most of all where that element is among its competing phases.", "r²SCAN can give a metal moments that are too large, or that the real one lacks, and can choose the wrong order."], "structure": {"cell": {"a": 5.73, "c": 10.672}, "sites": [["Cr", "4c", 0, 0, 0], ["Cr", "16l", 0.1687, 0.6687, 0.1321], ["B", "8h", 0.3833, 0.8833, 0], ["As", "4a", 0, 0, 0.25]], "relaxed_in": "r²SCAN", "starting_structure": "a calculated one from the Open Quantum Materials Database"}, "values": {"mean_charges_e": {"Cr": 0.72, "B": -1.14, "As": -1.31}, "mean_basin_volumes_Å3": {"Cr": 10.2, "B": 9.6, "As": 17.6}}, "ground_state": {"method": "r²SCAN", "program": "our DFT code", "energy_above_hull_meV_per_atom": 107, "magnetic_order": "antiferromagnetic"}, "run_times": {"this_property": ["Our DFT code, r²SCAN single point with Bader charges (32 atoms, 300 k-points, spin-polarised): 2.1 min on 16 vCPUs (AMD EPYC)."]}}